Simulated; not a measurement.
{"formula": "La2NiIn10", "space_group": "I4/mmm", "property": "electric field gradients and quadrupole couplings", "method": {"name": "r²SCAN", "program": "dft", "known_error": "In our tests on 74 crystals, 83 quadrupole couplings of various elements lay typically 10% from the measured ones, and within 25% four times in five, though small ones can be far off."}, "notes": ["The gradients are for atoms at rest. Vzz is the tensor's principal value of largest size. A coupling is the size of eQVzz/h, for the isotope's tabulated quadrupole moment Q (Stone, IAEA, INDC(NDS)-0833, 2021). A site's number counts its element's sites in the structure's order.", "Spin–orbit coupling is left out, which can move the gradients at and beside In. In our tests it moved some heavy elements' by next to nothing, and Bi's in Bi₂Se₃ by over half."], "caution": "Some of these results are doubtful; see the notes after them.", "structure": {"cell": {"a": 4.739, "c": 30.059}, "sites": [["La", "4e", 0, 0, 0.1357], ["Ni", "2a", 0, 0, 0], ["In", "4d", 0, 0.5, 0.25], ["In", "4e", 0, 0, 0.3056], ["In", "4e", 0, 0, 0.3956], ["In", "8g", 0, 0.5, 0.0471]], "relaxed_in": "r²SCAN", "starting_structure": "a guess, made by putting other elements into another crystal's structure, and relaxing or resizing it with learned potentials"}, "values": {"sites": {"La": {"Vzz_1e21_V_per_m2": 5.28, "asymmetry": 0.0, "isotope": "139La", "quadrupole_coupling_size_MHz": 26.3, "highest_NQR_line_MHz": 5.64}, "Ni": {"Vzz_1e21_V_per_m2": null}, "In1": {"Vzz_1e21_V_per_m2": -6.04, "asymmetry": 0.0, "Vzz_axis": "along c", "isotope": "115In", "quadrupole_coupling_size_MHz": 113, "highest_NQR_line_MHz": 18.8}, "In2": {"Vzz_1e21_V_per_m2": -2.13, "asymmetry": 0.0, "Vzz_axis": "along c (towards a neighbouring In)", "isotope": "115In", "quadrupole_coupling_size_MHz": 39.8, "highest_NQR_line_MHz": 6.63}, "In3": {"Vzz_1e21_V_per_m2": 1.03, "asymmetry": 0.0, "Vzz_axis": "along c (towards a neighbouring In)", "isotope": "115In", "quadrupole_coupling_size_MHz": 19.2, "highest_NQR_line_MHz": 3.2}, "In4": {"Vzz_1e21_V_per_m2": 13.4, "asymmetry": 0.06, "Vzz_axis": "at right angles to c", "isotope": "115In", "quadrupole_coupling_size_MHz": 250, "highest_NQR_line_MHz": 41.7}}}, "ground_state": {"method": "r²SCAN", "program": "dft", "energy_above_hull_meV_per_atom": 70, "magnetic_order": "none"}, "notes_on_the_results": {"notes": ["In 10²¹ V/m², Vzz comes out as −0.21 (asymmetry 0.00) at Ni. That isn't given as a value, since it changes much with the k-points.", "At In3, a coarser mesh of k-points changes the gradient by 10%.", "By Löwdin's projections, In1's p orbital along the axis of Vzz holds 0.75 electrons, and the two across it 0.61 each on average; In2's p orbital along the axis of Vzz holds 0.74 electrons, and the two across it 0.77 each on average; In4's p orbital along the axis of Vzz holds 0.55 electrons, and the two across it 0.76 each on average. These counts move charge from anions to cations, so they compare only between sites with like neighbours, and to about 0.03 electron. In our tests such counts followed large changes of a gradient, but not always those of about 10%.", "At La, a coarser mesh of k-points may change the gradient by up to a quarter, or by 0.04 × 10²¹ V/m² where it is small."]}, "run_times": {"this_property": ["r²SCAN single point with electric field gradients (13 atoms, 675 k-points): 11 s on 16 vCPUs (AMD EPYC).", "r²SCAN single point with electric field gradients (13 atoms, 256 k-points): 47 s on 4 vCPUs (Intel Xeon).", "r²SCAN single point (13 atoms, 256 k-points): 58 s on 4 vCPUs (Intel Xeon).", "Together these used 9.9 vCPU-minutes."]}}